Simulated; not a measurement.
{"formula": "C16H8In2O10", "space_group": "I4_122", "property": "band gap", "method": {"name": "HSE06, without phonons or spin–orbit coupling, but for the values that name the coupling", "program": "dft", "known_error": "In our tests on crystals other than halides to which it gave 4 to 6 eV, HSE06 missed 14 measured band gaps by 0.4 eV on average, nearly always too narrow, and 28 edges of absorption by as much, either way."}, "notes": ["HSE06's band edges were sought on its k-mesh, at points where the ground state's bands lie at or near their edges, and where its own levels pointed to a narrower gap. So a place that symmetry doesn't fix is usually taken from those bands, and is only rough.", "Coordinates of k are in the reciprocal axes of the conventional cell."], "structure": {"cell": {"a": 15.53, "c": 12.377}, "sites": [["In", "8e", 0.1857, 0.8143, 0], ["H", "8c", 0, 0, 0.1257], ["H", "8f", 0.6864, 0.25, 0.125], ["H", "16g", 0.0641, 0.6228, 0.8261], ["C", "8c", 0, 0, 0.213], ["C", "8c", 0, 0, 0.4403], ["C", "16g", 0.0368, 0.5678, 0.8678], ["C", "16g", 0.0388, 0.5668, 0.9803], ["C", "16g", 0.0842, 0.6368, 0.0403], ["O", "8f", 0.7482, 0.25, 0.125], ["O", "16g", 0.095, 0.7074, 0.992], ["O", "16g", 0.1091, 0.6181, 0.1347]], "relaxed_in": "r²SCAN+rVV10", "starting_structure": "a measured one from the Crystallography Open Database"}, "values": {"band_gap_eV": 4.41, "gap_type": "direct", "valence_top_at": "near k = (0, 0, 0.67)", "conduction_bottom_at": "near k = (0, 0, 0.67)", "least_direct_gap_eV": 4.41, "band_gap_with_spin_orbit_eV": 4.41}, "ground_state": {"method": "r²SCAN+rVV10", "program": "dft", "energy_above_hull_meV_per_atom": 179, "band_gap_eV": 3.68, "magnetic_order": "none"}, "notes_on_the_results": {"notes": ["The valence bands are as high at a point near k = (0, 0, 0.46), to within 0.01 eV.", "Spin–orbit coupling doesn't change the gap in r²SCAN on this structure, and so is taken not to change HSE06's."]}, "run_times": {"this_property": ["HSE06 single point with band energies (72 atoms, 2×2×2 k-mesh, bands at 4 k-points): 90 s on 32 vCPUs (AMD EPYC).", "r²SCAN single point, 2 runs (72 atoms): 9 s (2×2×2 k-mesh) and 19 s (3×3×3 k-mesh) on 16 vCPUs (AMD EPYC).", "r²SCAN single point with band energies, 3 runs (72 atoms, 2×2×2 k-mesh): from 30 s (bands at 19 k-points) to 47 s (bands at 30 k-points) on 16 vCPUs (AMD EPYC), summing to 1.9 min.", "r²SCAN+SOC single point with band energies (72 atoms, 2×2×2 k-mesh, with a search for the band edges over many further k-points): 4.8 min on 16 vCPUs (AMD EPYC).", "Together these used 2.7 vCPU-hours.", "Of these, the runs added for a study of the band edges with spin–orbit coupling (methods run: r²SCAN, r²SCAN+SOC) used 1.9 vCPU-hours.", "A calculation may also rest on runs that weren't added for it."]}}